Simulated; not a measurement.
{"series": "ZrO2 with 2 uncompensated anion vacancies, in a cell of 32 formula units, as a (111) film", "what_changes": "the strain", "about": "These values are gathered from the members' own records, and the series may have further members that aren't given here. A pair of members is compared in the methods that have both. The methods disagree on it if two put it in opposite orders, each by more than any stated margin, and it's otherwise too close to tell if one is within that margin. Signs are counted likewise. A percentage is null where the mean size is within the margin. Agreement between methods doesn't show that they're right.", "quantities": [{"quantity": "the monoclinic (P2₁/c) phase's energy over that of the polar phase in the film's named orientation, in meV per formula unit"}, {"quantity": "the tetragonal (P4₂/nmc) phase's energy over that of the polar phase in the film's named orientation, in meV per formula unit"}, {"quantity": "the best-oriented polar phase's energy over that of the polar phase in the film's named orientation, in meV per formula unit"}, {"quantity": "the polar phase's gap, in eV", "methods_and_checks": ["DFT, from structures that the learned potential PET-MAD proposed. Each semilocal functional has its own relaxations, and any other method is a single point on those of r²SCAN+rVV10. A film is a bulk cell, strained from its own composition's stress-free polar phase. The gap counts a defect's level. The nearest checks against measurements follow. The HSE06 gap, against a film of Hf0.5Zr0.5O2: 6% too high on 1 value (mark 10%). This met our marks."], "agreement": {"margin": 0.03, "all methods": {"on_each_pair's_order": {"agree": 3, "disagree": 0}}}}, {"quantity": "the barrier to uniform reversal by the tetragonal structure, in meV per formula unit"}, {"quantity": "the barrier to uniform reversal across the cation planes, in meV per formula unit"}, {"quantity": "the barrier on the lowest free path found, in meV per formula unit"}, {"quantity": "the polarisation that reverses by the tetragonal structure, in μC/cm²", "methods_and_checks": ["DFT, from structures that the learned potential PET-MAD proposed. Each semilocal functional has its own relaxations, and any other method is a single point on those of r²SCAN+rVV10. A film is a bulk cell, strained from its own composition's stress-free polar phase. The nearest checks against measurements follow, for r²SCAN+rVV10. The polarisation by the tetragonal route, against spontaneous ones inferred from Y-doped HfO2 films: 12% off on 3 values (mark 20%). This met our marks. That polarisation, against √3 times the remanent one of (111) HfO2 films with Ce, Y or Zr: 2.1 times as large on 5 values (mark 20%); the changes are 46% off; 2 of 2 go the right way. This missed our marks. A remanent value counts only the part of a film that is polar and switches."], "agreement": {"margin": 0.3, "all methods": {"on_each_pair's_order": {"agree": 3, "disagree": 0}}}}, {"quantity": "the polarisation that reverses across the cation planes, in μC/cm²", "methods_and_checks": ["DFT, from structures that the learned potential PET-MAD proposed. Each semilocal functional has its own relaxations, and any other method is a single point on those of r²SCAN+rVV10. A film is a bulk cell, strained from its own composition's stress-free polar phase. The nearest checks against measurements follow, for r²SCAN+rVV10. The polarisation by the tetragonal route, against spontaneous ones inferred from Y-doped HfO2 films: 12% off on 3 values (mark 20%). This met our marks. That polarisation, against √3 times the remanent one of (111) HfO2 films with Ce, Y or Zr: 2.1 times as large on 5 values (mark 20%); the changes are 46% off; 2 of 2 go the right way. This missed our marks. A remanent value counts only the part of a film that is polar and switches."], "agreement": {"margin": 0.3, "all methods": {"on_each_pair's_order": {"agree": 3, "disagree": 0}}}}]}